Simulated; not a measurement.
{"formula": "Re3S4Br", "space_group": "P2_1/c", "property": "refractive index and optical absorption", "method": {"name": "r²SCAN by independent particles, moved to HSE06's gap, without excitons, local fields, phonons or spin–orbit coupling", "program": "dft", "known_error": "In our tests on 54 crystals with direct gaps over 1.2 eV, it missed the refractive index measured below the gap by 3% on average, while Abbe numbers were about a quarter too high, and absorption near the edge was often only half the measured."}, "notes": ["If p, d or f levels of Re form a band edge, spin–orbit coupling mixes them, which can brighten a weak or forbidden transition, though not one that parity forbids.", "The onsets share the error of HSE06's gap. We have no test on such crystals, and in our tests on other compounds of early transition metals HSE06 was usually wider than the measured gap, mostly an edge of absorption, by 0.4 to 1.0 eV.", "The remaining notes are on the crystal's structure and ground state.", "The gap in r²SCAN is typically 20 to 30% too narrow, by our tests."], "caution": "Some of these results are doubtful; see the notes after them.", "structure": {"cell": {"a": 6.411, "b": 11.572, "c": 11.27, "beta": 113.59}, "sites": [["Re", "4e", 0.0327, 0.0638, 0.1556], ["Re", "4e", 0.0348, 0.1446, 0.9428], ["Re", "4e", 0.3065, 0.5226, 0.5617], ["S", "4e", 0.2232, 0.7122, 0.4681], ["S", "4e", 0.2746, 0.0585, 0.8479], ["S", "4e", 0.2836, 0.5952, 0.7541], ["S", "4e", 0.3471, 0.1693, 0.1493], ["Br", "4e", 0.0975, 0.1413, 0.3862]], "relaxed_in": "r²SCAN", "starting_structure": "a calculated one from the Materials Project"}, "values": {"refractive_index_at_long_wavelengths": 2.85, "electronic_permittivity": 8.12, "refractive_index_at_589_nm": 3.15, "refractive_index_at_589_nm_by_polarisation": {"along b": 3.07, "nearly perpendicular to the ab plane": 3.08, "at 5° from a": 3.3}, "birefringence_at_long_wavelengths": 0.146, "birefringence_at_589_nm": 0.229, "abbe_number": null, "onset_of_direct_absorption_at_1_per_μm_eV": 2.57, "onset_above_band_gap_eV": 0.07, "onset_of_direct_absorption_at_10_per_μm_eV": 3.0, "direct_absorption_at_589_nm_per_μm": 0, "efficiency_of_an_ideal_solar_cell_0.5_μm_thick_by_direct_absorption_percent": 11.0}, "ground_state": {"method": "r²SCAN", "program": "dft", "energy_above_hull_meV_per_atom": 0, "magnetic_order": "none"}, "notes_on_the_results": {"notes": ["Every transition is moved up by 0.60 eV, which makes the least direct gap 2.51 eV, as in HSE06. That is also its band gap, to within 0.02 eV.", "The transition across r²SCAN's least direct gap, at Γ, is forbidden or nearly so: its Kane energy 2|p|²/m is under 0.01 eV. The first transition at that point whose mean Kane energy is 1 eV or more lies 0.11 eV higher.", "The polarisations' onsets lie close together: their spread, from where one reaches 1 per μm to where all do, is 0.05 eV.", "Up to 10 eV, the mean ε₂, smoothed, has peaks of 12 at 4.2 eV and 8.5 at 6.9 eV.", "The mean index rises by 0.4357 from 656 to 486 nm, for an Abbe number of 4.9, which doesn't count, since the crystal absorbs at or near those wavelengths.", "Sunlight (AM1.5G) offers 6.2 mA/cm² above the band gap of 2.50 eV, of which a film 500 nm thick on a mirror, with no reflection at its front, absorbs 5.5. With only the radiative loss of a perfect absorber with that gap, a film's efficiency would be 11.0%.", "Spin–orbit coupling, which is left out, narrows the least direct gap by 0.08 eV, and may move the onsets by as much."]}, "run_times": {"this_property": ["HSE06 single point with band energies (32 atoms, 12 k-points, bands at 2 k-points): 4.1 min on 32 vCPUs (AMD EPYC).", "r²SCAN single point with independent-particle optics, 2 runs (32 atoms, 24 k-points): 41 s (1 k-point for the optics, 115 empty bands) and 15 min (200 empty bands) on 16 vCPUs (Intel Xeon).", "Together these used 6.4 vCPU-hours."]}}